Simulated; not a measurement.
{"material": "amorphous Ta₈₀Hf₁₃Si₇ oxide", "nominal_atomic_percent": {"Hf": 3.82, "O": 70.59, "Si": 2.06, "Ta": 23.53}, "how_its_cells_were_made": "The learned potential PET-MAD-S 1.6 cooled 6 melts of about 102 atoms (starting temperature 4100 to 4400 K) at 89 to 96 K/ps, with its pressure corrected to DFT's, to 45% of their starting temperature, and then to 300 K in a few ps. VASP, in r²SCAN+rVV10 without spin, then relaxed each glass's atoms and volume at 0 K. Springs kept the hot anions from pairing. So fast a quench leaves more disorder than a real glass has, and the composition may really crystallise or unmix.", "cell": "Number 1 of 6. One cell's values scatter about the glass's.", "atoms_in_the_cell": {"Hf": 4, "O": 72, "Si": 2, "Ta": 24}, "structure": {"method": "A learned potential's quench, last relaxed in r²SCAN+rVV10 by our DFT code.", "cubic_cell_side_angstrom": 11.141, "positions_angstrom": {"Hf": [[7.93, 6.96, 8.95], [0.55, 3.54, 5.71], [7.45, 10.13, 10.01], [8.97, 0.27, 1.51]], "O": [[5.25, 1.64, 3.88], [3.76, 9.12, 4.98], [9.4, 9.52, 6.05], [5.3, 10.32, 3.38], [4.89, 6.96, 3.93], [8.46, 0.7, 10.63], [0.38, 4.29, 3.63], [0.75, 8.39, 9.45], [0.5, 8.49, 6.72], [2.46, 0.14, 9.29], [7.42, 3.22, 10.73], [1.5, 2.26, 2.46], [2.83, 0.47, 3.85], [7.19, 5.37, 7.68], [9.42, 6.96, 10.63], [0.47, 2.31, 7.31], [6.71, 2.88, 1.97], [10.84, 0.05, 2.33], [3.89, 10.84, 0.72], [6.8, 5.44, 2.64], [3.0, 11.01, 6.43], [6.87, 10.5, 1.0], [7.1, 8.13, 7.41], [2.85, 4.11, 0.55], [3.29, 8.8, 2.23], [4.47, 4.96, 6.13], [9.6, 2.22, 1.42], [0.78, 10.3, 4.9], [7.41, 10.89, 7.98], [6.1, 10.91, 5.96], [10.78, 1.75, 10.01], [11.03, 1.87, 4.6], [5.21, 1.25, 8.64], [2.19, 2.79, 9.46], [1.55, 7.93, 4.61], [4.23, 2.04, 10.97], [7.2, 5.8, 10.6], [5.54, 8.0, 1.33], [7.12, 8.66, 4.69], [9.35, 9.6, 0.56], [8.98, 4.9, 1.36], [3.21, 5.85, 8.17], [9.8, 4.24, 9.87], [10.25, 8.7, 3.04], [7.46, 5.97, 5.2], [4.5, 4.07, 9.46], [9.74, 6.82, 7.83], [8.02, 0.64, 3.23], [7.57, 2.17, 5.72], [7.0, 8.18, 10.36], [11.05, 6.83, 1.32], [3.66, 3.76, 3.29], [2.86, 8.48, 7.74], [8.13, 2.2, 8.24], [6.07, 3.39, 7.3], [6.2, 3.86, 4.64], [9.44, 4.51, 6.3], [5.55, 6.68, 8.9], [0.05, 10.83, 8.25], [8.93, 9.02, 9.01], [2.44, 3.25, 5.54], [0.33, 4.28, 1.09], [5.44, 10.15, 9.87], [8.02, 7.59, 2.36], [2.41, 6.02, 2.68], [10.08, 6.91, 5.21], [1.09, 5.9, 9.89], [0.61, 5.36, 6.59], [4.63, 1.74, 6.11], [8.69, 3.51, 3.79], [5.18, 5.32, 0.68], [3.61, 7.44, 10.48]], "Si": [[3.41, 3.3, 10.4], [10.26, 5.96, 6.54]], "Ta": [[7.08, 2.2, 3.67], [2.38, 7.18, 9.13], [6.45, 1.37, 7.26], [4.33, 0.08, 4.87], [6.77, 6.93, 3.76], [5.05, 5.07, 7.97], [10.67, 9.07, 8.27], [5.18, 9.86, 1.63], [10.75, 8.65, 4.79], [0.89, 0.77, 3.54], [9.51, 7.9, 1.31], [4.14, 0.38, 10.04], [3.12, 7.56, 3.5], [10.75, 5.53, 10.93], [9.99, 3.71, 2.45], [7.51, 4.24, 6.1], [0.97, 1.41, 8.82], [2.28, 9.33, 6.16], [8.88, 2.49, 9.88], [4.29, 3.37, 5.05], [7.5, 9.51, 6.32], [6.93, 4.54, 0.96], [2.07, 4.12, 2.28], [5.49, 6.94, 10.88]]}}, "density": {"method": "The volume that VASP's r²SCAN+rVV10 gave after the learned potential's quench.", "known_error": "It was 4% from the measured density (root mean square) in 45 oxide glasses and dense films.", "g_per_cm3": 7.52}, "thermal_conductivity": {"method": "Calculated by the harmonic theory of Allen and Feldman, in r²SCAN+rVV10 without spin, by our plane-wave PAW DFT code. That relaxed the cell's atoms again at its volume, to 0.003 eV/Å, and found its force constants by perturbation theory, at 500 eV and Γ. They were interpolated to 4×4×4 wavevectors, with the long-ranged forces of the Born charges. A mode's diffusivity sums its couplings to the others by the heat flux, and we gave that sum's delta function a Gaussian's standard deviation of 1.1 meV, which is four spacings of the lower half of the modes. The modes have Bose–Einstein statistics, and the structure is frozen at every temperature. Anharmonicity, the long free paths of sound waves, any electrons' heat and a film's interfaces are left out.", "known_error": "It usually reads low, and it failed its check on films. For about 55 bulk oxide glasses at room temperature, it gave a median 0.8 of the measured value, and 0.65 to 1.1 for eight in ten. About a quarter of those were measured as diffusivities, which we multiplied by our own heat capacities. For 19 oxide and nitride films the median was 0.8 too, but that range was 0.5 to 1.6, and it predicted the changes between one laboratory's films no better than assuming none. In–Zn and In–Ga–Zn oxides read 0.45 to 0.75, and no oxide of Hf or Zr could be checked. Other temperatures are nearly unchecked, and the cold values can be much lower still, as Si₃N₄'s was at 100 K.", "at_300_k_w_per_m_k": 0.682, "along_x_y_and_z_at_300_k_w_per_m_k": [0.67, 0.725, 0.651], "by_temperature_w_per_m_k": {"100 K": 0.357, "150 K": 0.48, "200 K": 0.568, "250 K": 0.633, "300 K": 0.682, "400 K": 0.746, "500 K": 0.784, "600 K": 0.808}}, "dielectric_response": {"method": "Perturbation theory in r²SCAN+rVV10 by our DFT code, on a shifted 2×2×2 mesh, with the ions' part from the harmonic modes at Γ. One soft mode can dominate that part in a cell.", "known_error": "These weren't themselves checked against measurements. In 356 oxide cells both constants were a median 2% above those of a method in VASP, whose static constant erred by about 25% against measured oxides. That one was 1.6 to 1.8 times too high for five of nine films with much La or Zr, and only 0.4 to 0.6 of the four highest measured constants, those of Nb₂O₅, SrTa₂O₆, LaLuO₃ and a bismuth borate.", "electronic_dielectric_constant": 4.22, "static_dielectric_constant": 17.5, "mean_born_charges_e": {"Hf": 5.52, "O": -2.43, "Si": 4.01, "Ta": 6.03}}, "run_times": ["r²SCAN+rVV10 relaxation, perturbation theory with a field and Allen–Feldman sums in our DFT code (102 atoms): 677 s on 16 vCPUs (AMD EPYC)."]}